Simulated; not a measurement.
{"formula": "KNd(SO4)2", "space_group": "P-1", "property": "refractive index and optical absorption", "method": {"name": "r²SCAN by independent particles, moved to HSE06's gap, without excitons, local fields, phonons or spin–orbit coupling", "program": "our DFT code"}, "notes": ["The 4f electrons of Nd are held in the core, so every transition from or to them is missing, and the real crystal can absorb light below these onsets.", "The onsets share the error of HSE06's gap. In our tests on 19 crystals other than halides to which it gave over 6 eV, HSE06 missed the measured gap, mostly an edge of absorption, by 0.65 eV on average, and was usually too narrow.", "Coordinates of k are in the reciprocal axes of the conventional cell.", "The remaining notes are on the crystal's structure and ground state.", "Nd is calculated as trivalent, with its 4f electrons held in the core, so their moment and levels are left out. Its PAW file is pslibrary's, regenerated with an added f projector that was set by agreement with VASP.", "The gap in r²SCAN is usually too narrow, but the 4f levels that are left out, above all Pr's and Tb's, can really lie inside a wide gap, and make the real one narrower still."], "structure": {"cell": {"a": 5.427, "b": 6.955, "c": 8.447, "alpha": 86.06, "beta": 88.56, "gamma": 88.26}, "sites": [["K", "2i", 0.2487, 0.1512, 0.3131], ["Nd", "2i", 0.185, 0.3187, 0.7961], ["S", "2i", 0.2581, 0.6731, 0.4309], ["S", "2i", 0.2788, 0.8014, 0.954], ["O", "2i", 0.037, 0.8061, 0.4248], ["O", "2i", 0.123, 0.6395, 0.9136], ["O", "2i", 0.164, 0.8783, 0.0978], ["O", "2i", 0.2225, 0.5359, 0.3069], ["O", "2i", 0.2758, 0.5773, 0.5904], ["O", "2i", 0.288, 0.9507, 0.8222], ["O", "2i", 0.4673, 0.2737, 0.0136], ["O", "2i", 0.4828, 0.7848, 0.3927]], "relaxed_in": "r²SCAN", "starting_structure": "a calculated one from the Materials Project"}, "values": {"refractive_index_at_long_wavelengths": 1.66, "electronic_permittivity": 2.77, "refractive_index_at_589_nm": 1.68, "refractive_index_at_589_nm_by_polarisation": {"at 25° from b": 1.65, "at 50° from c": 1.69, "at 40° from a": 1.69}, "birefringence_at_long_wavelengths": 0.034, "birefringence_at_589_nm": 0.036, "abbe_number": 72, "onset_of_direct_absorption_at_1_per_μm_eV": 7.6, "onset_above_band_gap_eV": 0.08, "onset_of_direct_absorption_at_10_per_μm_eV": 7.82, "direct_absorption_at_589_nm_per_μm": 0, "efficiency_of_an_ideal_solar_cell_0.5_μm_thick_by_direct_absorption_percent": 0.0}, "ground_state": {"method": "r²SCAN", "program": "our DFT code", "energy_above_hull_meV_per_atom": 5, "magnetic_order_without_4f_moments": "none"}, "notes_on_the_results": {"notes": ["Every transition is moved up by 1.22 eV, which makes the least direct gap 7.55 eV, as in HSE06. The band gap in HSE06 is 7.52 eV, and without phonons nothing is absorbed between the two.", "The transition across r²SCAN's least direct gap, at the zone-boundary point k = (0, 0, 0.5), is forbidden or nearly so: its Kane energy 2|p|²/m is under 0.01 eV. The first transition at that point whose mean Kane energy is 1 eV or more lies 0.33 eV higher.", "Some polarisation reaches 1 per μm at 7.57 eV, and at 7.72 eV all of them do, a spread of 0.15 eV. The first polarisation lies at 52° from b and the last at 43° from b, 64° apart.", "Up to 15 eV, the mean ε₂, smoothed, has peaks of 2.0 at 8.9 eV, 4.0 at 11.6 eV and 3.3 at 14.2 eV.", "The remaining notes are on the crystal's structure and ground state.", "The crystal lies 5 meV per atom above another structure of this formula, a measured one (COD 1540153) in space group P2_1/c."], "on_the_method": {"known_error": "We have no test with 4f electrons held in the core, and in our tests on 54 other crystals with direct gaps over 1.2 eV, it missed the refractive index measured below the gap by 3% on average."}}, "run_times": {"this_property": ["Our DFT code, HSE06 single point with band energies (24 atoms, 18 k-points, bands at 7 k-points): 3.1 min on 16 vCPUs (AMD EPYC).", "Our DFT code, r²SCAN single point with independent-particle optics, 2 runs (24 atoms, 60 k-points): 13 s (1 k-point for the optics, 59 empty bands) and 3.9 min (85 empty bands) on 16 vCPUs (AMD EPYC).", "Together these used 1.9 vCPU-hours."]}}